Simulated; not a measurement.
{"formula": "Bi2CuF11", "space_group": "P-1", "property": "magnetic ground state among collinear orders", "method": {"name": "r²SCAN", "program": "dft", "known_error": "On oxides and halides that come out as metals without a U in our tests, it told rightly whether a magnet has a net moment or is an antiferromagnet in 25 of 44, and gave moments to 32 of 38 that have no magnetic order. Its competing phases and elements may have used any of our builds. Put on one zero, their energies agreed within 0.13 meV per atom in nine of ten, but about one magnetic run in fifty ended in another state."}, "notes": ["The moments are spins alone, and a site's is that within a sphere whose radius is about 0.4 of its atom's shortest bond.", "A label such as F1 counts that element's sites, in the structure's order.", "The values with spin–orbit coupling rest on a further run, with no atom moved and the spins started along c. All the others leave it out.", "Without a U, r²SCAN can turn an insulating oxide or halide with moments into a metal.", "r²SCAN can give a metal moments that are too large, or that the real one lacks, and can choose the wrong order."], "caution": "Some of these results are doubtful; see the notes after them.", "structure": {"cell": {"a": 7.798, "b": 7.837, "c": 8.358, "alpha": 105.03, "beta": 105.99, "gamma": 114.4}, "sites": [["Bi", "2i", 0.1109, 0.3904, 0.6978], ["Bi", "2i", 0.307, 0.0862, 0.1931], ["Cu", "2i", 0.3987, 0.6482, 0.2477], ["F", "1a", 0, 0, 0], ["F", "1g", 0, 0.5, 0.5], ["F", "2i", 0.0312, 0.1765, 0.4556], ["F", "2i", 0.0579, 0.8642, 0.2494], ["F", "2i", 0.145, 0.5888, 0.2787], ["F", "2i", 0.2354, 0.5529, 0.9865], ["F", "2i", 0.292, 0.9413, 0.9466], ["F", "2i", 0.3148, 0.3761, 0.213], ["F", "2i", 0.3538, 0.3254, 0.7887], ["F", "2i", 0.368, 0.6701, 0.7439], ["F", "2i", 0.4483, 0.2531, 0.4966], ["F", "2i", 0.4572, 0.9171, 0.2795]], "relaxed_in": "r²SCAN", "starting_structure": "a calculated one from the Alexandria database"}, "values": {"magnetic_order": "ferromagnetic", "kind_of_order_is_decided_in_this_method": false, "net_moment_μB_per_formula_unit": 1.02, "magnetisation_T": 0.059, "site_moments_μB": {"Cu": 0.96, "F1": -0.04, "F9": 0.05, "F12": 0.05, "F11": 0.06, "F3": -0.04, "F5": 0.05, "F7": -0.05, "F8": 0.06}, "spin_polarisation_at_fermi_level_percent": -39, "with_spin_orbit": {"sizes_of_spin_moments_μB": {"Cu": 0.95}, "net_spin_moment_μB_per_formula_unit": 1.01}, "without_it_on_the_same_k_points": {"sizes_of_spin_moments_μB": {"Cu": 0.96}, "net_spin_moment_μB_per_formula_unit": 1.01}, "list_of_orders": [{"order": "parallel spins", "energy_meV_per_magnetic_atom": 0}, {"order": "spins opposed in all of the Cu–Cu pairs at 5.17 Å, none at 5.27 Å and none at 5.49 Å", "energy_meV_per_magnetic_atom": 1.3}, {"order": "spins opposed in none of the Cu–Cu pairs at 5.17 Å, all at 5.27 Å and none at 5.49 Å", "energy_meV_per_magnetic_atom": 16.9}, {"order": "spins opposed in none of the Cu–Cu pairs at 5.17 Å, none at 5.27 Å and half at 5.49 Å", "energy_meV_per_magnetic_atom": 39}]}, "ground_state": {"method": "r²SCAN", "program": "dft", "energy_above_hull_meV_per_atom": 66}, "notes_on_the_results": {"notes": ["By their coarse meshes of k-points, the list's energies can be several meV off.", "The polarisation is averaged over about 0.1 eV, and is negative since it favours the minority spin.", "The crystal's relaxation began in space group Ibam with 28 atoms in the primitive cell, and didn't keep that symmetry.", "The magnetic order is undecided, since the lowest states are too close to rank with confidence. One of them has opposed spins and no net moment, and the values are for another.", "This is the lowest state found from 22 collinear starts. The list's distances and energies, per Cu, are from rougher runs with fewer k-points, on one structure close to the final one. With the two compared states relaxed and with the full k-points, the best other state lies 2.0 meV per Cu higher. The list leaves out further states, from +49 up.", "Parallel spins gain 650 meV per Cu by a distortion that changes the crystal's symmetry, to which an opposed order led, and the comparison allows for that."]}}